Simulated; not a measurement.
{"formula": "RbMnAs", "space_group": "P4/nmm", "property": "refractive index and optical absorption", "method": {"name": "r²SCAN+rVV10 by independent particles, moved to HSE06's gap, without excitons, local fields, phonons or spin–orbit coupling", "program": "dft", "known_error": "We have no test on magnets, and in our tests on 54 other crystals with direct gaps over 1.2 eV, it missed the refractive index measured below the gap by 3% on average."}, "notes": ["In a magnet one shift for all transitions is crude, and those within an ion's own shell, which colour many such crystals, are missing.", "The onsets share the error of HSE06's gap. We have no test on such magnets, and in our tests on 44 magnetic insulators of 3d metals HSE06 missed the measured gap by 0.7 eV on average.", "The remaining notes are on the crystal's structure and ground state.", "Without a U, the gap in r²SCAN+rVV10 of a compound with moments on an open d shell can be several times too narrow.", "r²SCAN+rVV10 can choose the wrong magnetic order, or give one to a crystal that really has none."], "caution": "Some of these results are doubtful; see the notes after them.", "values": {"refractive_index_at_long_wavelengths": 2.72, "electronic_permittivity": 7.37, "refractive_index_at_589_nm": 3.29, "refractive_index_at_589_nm_by_polarisation": {"across c": 3.41, "along c": 3.02}, "birefringence_at_long_wavelengths": 0.218, "birefringence_at_589_nm": 0.391, "abbe_number": null, "onset_of_direct_absorption_at_1_per_μm_eV": 1.78, "onset_above_band_gap_eV": 0.07, "onset_of_direct_absorption_at_10_per_μm_eV": 2.37, "direct_absorption_at_589_nm_per_μm": 3.7, "efficiency_of_an_ideal_solar_cell_0.5_μm_thick_by_direct_absorption_percent": 25.9}, "structure": {"origin_choice": 2, "cell": {"a": 4.381, "c": 8.14}, "sites": [["Rb", "2c", 0.25, 0.25, 0.3555], ["Mn", "2a", 0.75, 0.25, 0], ["As", "2c", 0.25, 0.25, 0.8271]], "relaxed_in": "r²SCAN+rVV10", "starting_structure": "a measured one from the Crystallography Open Database"}, "ground_state": {"method": "r²SCAN+rVV10", "program": "dft", "energy_above_hull_meV_per_atom": 0, "magnetic_order": "antiferromagnetic"}, "notes_on_the_results": {"notes": ["Every transition is moved up by 0.49 eV, which makes the least direct gap 1.71 eV, as in HSE06. That is also its band gap.", "The transition across r²SCAN+rVV10's least direct gap is forbidden or nearly so: its Kane energy 2|p|²/m is under 0.01 eV. The first transition at that point whose mean Kane energy is 1 eV or more lies 0.03 eV higher.", "Some polarisation reaches 1 per μm at 1.76 eV, and at 2.18 eV all of them do, a spread of 0.42 eV. By axis, it is first reached at 1.76 eV across c and 2.18 eV along c.", "Up to 9 eV, the mean ε₂, smoothed, has peaks of 10 at 3.2 eV, 7.6 at 4.7 eV and 7.1 at 6.5 eV.", "Light of 589 nm lies above the direct gap, so the index there is the real part of a complex one, which we haven't tested and which can change fast with the wavelength. The mean index rises by 0.2484 from 656 to 486 nm, for an Abbe number of 9.2, which doesn't count, since the crystal absorbs at or near those wavelengths.", "Sunlight (AM1.5G) offers 22.2 mA/cm² above the band gap of 1.71 eV, of which a film 500 nm thick on a mirror, with no reflection at its front, absorbs 20.0. With only the radiative loss of a perfect absorber with that gap, a film's efficiency would be 25.9%."]}, "run_times": {"this_property": ["HSE06 single point with band energies (12 atoms, 36 k-points, bands at 5 k-points, spin-polarised): 46 s on 16 vCPUs (AMD EPYC).", "HSE06 single point (12 atoms, 36 k-points, spin-polarised): 1.9 min on 16 vCPUs (AMD EPYC).", "r²SCAN+rVV10 single point with independent-particle optics, 2 runs (12 atoms, 144 k-points, spin-polarised): 26 s (1 k-point for the optics, 39 empty bands) and 5.6 min (77 empty bands) on 16 vCPUs (AMD EPYC).", "Together these used 2.3 vCPU-hours."]}}